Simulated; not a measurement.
{"formula": "CmZnPO", "space_group": "R-3m", "property": "relaxed structure and formation energy", "method": {"name": "r²SCAN", "program": "dft", "known_error": "On compounds of Pa to Cm in our tests, with or without rVV10, it missed over 50 measured formation enthalpies by 0.07 to 0.08 eV per atom and 147 volumes by 2.2% on average."}, "notes": ["DFT took every step of the relaxation. No distortion of lower symmetry was looked for, except any that an order of spins or orbitals brings, so the crystal may be unstable against one.", "The values with spin–orbit coupling rest on a further run, with no atom moved and the spins started along c. All the others leave it out. With Pa to Cm we haven't tested the coupling's effect on the formation energy against measurement, and it can differ much between functionals and between programs.", "The hull is built from a list of measured and predicted phases of these elements, in the same method. Most of those were relaxed by a learned potential and then loosely by DFT, which in a few left the potential's cell as it was.", "In our tests the cohesive energies of Th to Cm missed by up to 1 eV per atom.", "The density takes Cm's mass number as 247.", "Nearly all the compounds of Cm from which the hull is built are copies of like elements' compounds, so a missing competing phase is likelier than usual.", "Curium has no stable isotope, so this crystal is radioactive.", "Its gap is called direct or indirect in the zone of the magnetic cell, which is twice as large as the crystal's primitive cell and folds its bands.", "The gap in r²SCAN is typically 20 to 30% too narrow, by our tests.", "r²SCAN can choose the wrong magnetic order, or give one to a crystal that really has none."], "values": {"formation_energy_eV_per_atom": -1.964, "energy_above_hull_meV_per_atom": 0, "cohesive_energy_eV_per_atom": 4.83, "band_gap_eV": 1.22, "gap_is_direct": false, "least_direct_gap_eV": 1.27, "density_g_per_cm3": 8.62, "volume_Å3_per_atom": 17.3, "magnetic_order": "antiferromagnetic", "kind_of_order_is_decided_in_this_method": true, "net_moment_μB_per_formula_unit": 0.0, "formation_energy_with_spin_orbit_eV_per_atom": -1.95, "band_gap_with_spin_orbit_eV": 1.19, "dimensions_of_bonding": 3, "is_polar": false, "nearest_neighbours_Å": {"Cm–O": 2.34, "Zn–P": 2.39}, "neighbours": {"Cm": "4 O (1 at 2.34 and 3 at 2.36 Å) and 3 P at 3.05 Å", "Zn": "4 P (3 at 2.39 and 1 at 2.54 Å) and 3 Zn at 2.91 Å [ZnP₄ tetrahedron]", "P": "4 Zn (3 at 2.39 and 1 at 2.54 Å) and 3 Cm at 3.05 Å", "O": "4 Cm (1 at 2.34 and 3 at 2.36 Å)"}, "shortest_distances_of_other_pairs_Å": {"Cm–Zn": 3.56, "Cm–Cm": 3.74}, "lowest_mixture_of_other_formulas": [{"formula": "CmZn3P3", "space_group": "P6_3/mmc", "share_of_atoms": 0.583, "formation_energy_eV_per_atom": -0.705, "structure_is_by_analogy": true}, {"formula": "Cm2O3", "space_group": "Ia-3", "share_of_atoms": 0.417, "formation_energy_eV_per_atom": -3.499, "structure_is_by_analogy": true}], "energy_above_that_mixture_meV_per_atom": -95}, "structure": {"cell": {"a": 3.945, "c": 30.802}, "sites": [["Cm", "6c", 0, 0, 0.1186], ["Zn", "6c", 0, 0, 0.3038], ["P", "6c", 0, 0, 0.3862], ["O", "6c", 0, 0, 0.1946]], "relaxed_in": "r²SCAN", "before_relaxation": {"source": "a calculated one, made by putting other elements into a structure from the Materials Project or the Crystallography Open Database, with its cell estimated from like compounds, by learned potentials and a fit to DFT's volumes", "space_group": "R-3m", "cell": {"a": 3.937, "c": 30.932}, "sites": [["Cm", "6c", 0, 0, 0.1193], ["Zn", "6c", 0, 0, 0.3037], ["P", "6c", 0, 0, 0.3868], ["O", "6c", 0, 0, 0.1948]]}}, "notes_on_the_results": {"notes": ["Through its 3 P and 4 O, Cm shares edges with 9 Cm and 3 Zn, and corners with 6 Zn. Through its 4 P, Zn shares edges with 3 Cm and 3 Zn, and corners with 6 Cm and 6 Zn (Zn–P–Zn 111°).", "The formation energy is relative to antiferromagnetic distorted double hcp Cm, hcp Zn, black P (measured enthalpies usually start from red P or else from white P, which lies higher) and O₂ molecules.", "Another structure of this formula, one built by analogy with a form of LaZnPO, in space group P4/nmm, lies 28 meV per atom above the crystal.", "The relaxed crystal is itself among the listed phases, one built by analogy with a form of SmZnPO."]}, "run_times": {"relaxation_and_ground_state": ["r²SCAN single point, 11 runs (spin-polarised): from 13 s (8 atoms, 98 k-points, light settings) to 58 s (8 atoms, 338 k-points) on 4 vCPUs (Intel Xeon), summing to 5.9 min.", "r²SCAN single point, 3 runs (16 atoms, spin-polarised): from 8 s (64 k-points, light settings) to 22 s (144 k-points) on 16 vCPUs, summing to 48 s.", "r²SCAN relaxation (8 atoms, 169 k-points, spin-polarised, 6 steps): 38 s on 16 vCPUs (Intel Xeon).", "r²SCAN single point with band energies, 2 runs (16 atoms, 144 k-points, spin-polarised): 11 s (bands at 21 k-points) and 33 s (bands at 93 k-points) on 16 vCPUs.", "r²SCAN single point with band energies (16 atoms, 24 k-points, bands at 13 k-points, spin-polarised): 40 s on 4 vCPUs (Intel Xeon).", "r²SCAN+SOC single point with band energies (16 atoms, 24 k-points, bands at 13 k-points): 3.2 min on 16 vCPUs (Intel Xeon).", "Together these used 1.9 vCPU-hours."]}}